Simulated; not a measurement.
{"formula": "Sc2CoPtC", "space_group": "P4/mmm", "property": "electric field gradients and quadrupole couplings", "method": {"name": "r²SCAN", "program": "dft", "known_error": "These runs use the DFT code's usual PAW data, as the ground state did."}, "notes": ["The gradients are for atoms at rest. Vzz is the tensor's principal value of largest size. A coupling is the size of eQVzz/h, for the isotope's tabulated quadrupole moment Q (Stone, IAEA, INDC(NDS)-0833, 2021).", "Spin–orbit coupling is left out, which can move the gradients at and beside Pt. In our tests it moved some heavy elements' by next to nothing, and Bi's in Bi₂Se₃ by over half.", "We haven't compared a gradient at Pt with measurement, so the known error doesn't cover it.", "The gradients are those of the magnetic state, whose order, uneven filling of the orbitals or slight distortion can give a site a gradient or an asymmetry that the structure's symmetry forbids. Where it makes a site's atoms differ, the largest is given. An NQR line leaves out the hyperfine field of that order, which would split it.", "The remaining notes are on the crystal's structure and ground state.", "r²SCAN puts the magnetic metals Cr, Fe and Co too low in energy beside many of their compounds, so one that has been made can seem unstable, most of all where that element is among its competing phases.", "r²SCAN can give a metal moments that are too large, or that the real one lacks, and can choose the wrong order."], "caution": "Some of these results are doubtful; see the notes after them.", "values": {"sites": {"Sc": {"Vzz_1e21_V_per_m2": -7.17, "asymmetry": 0.1, "isotope": "45Sc", "quadrupole_coupling_size_MHz": 38.2, "highest_NQR_line_MHz": 8.17}, "Co": {"Vzz_1e21_V_per_m2": -13.2, "asymmetry": 0.0, "isotope": "59Co", "quadrupole_coupling_size_MHz": 134, "highest_NQR_line_MHz": 28.8}, "Pt": {"Vzz_1e21_V_per_m2": 7.83, "asymmetry": 0.0, "Vzz_axis": "along c"}, "C": {"Vzz_1e21_V_per_m2": -1.72, "asymmetry": 0.0}}}, "structure": {"cell": {"a": 4.526, "c": 3.621}, "sites": [["Sc", "2e", 0, 0.5, 0.5], ["Co", "1a", 0, 0, 0], ["Pt", "1c", 0.5, 0.5, 0], ["C", "1b", 0, 0, 0.5]], "relaxed_in": "r²SCAN", "starting_structure": "a calculated one from the Alexandria database"}, "ground_state": {"method": "r²SCAN", "program": "dft", "energy_above_hull_meV_per_atom": 51, "magnetic_order": "ferromagnetic", "kind_of_order_is_decided_in_this_method": false}, "notes_on_the_results": {"notes": ["At Pt, a coarser mesh of k-points changes the gradient by 6%.", "By Löwdin's projections in the DFT code, Pt's d orbitals hold 9.09 electrons, and dxy + dx²−y² − (dxz + dyz)/2 − dz² is +0.02, with z along the axis of Vzz. These counts move charge from anions to cations, so they compare only between sites with like neighbours, and to about 0.03 electron. A positive imbalance makes Vzz more positive, but uneven p orbitals, which aren't counted, often outweigh it.", "The gradient at Pt is what is left of large parts that cancel.", "At Sc, Co and C, a coarser mesh of k-points may change the gradient by up to a quarter, or by 0.04 × 10²¹ V/m² where it is small.", "The remaining notes are on the crystal's structure and ground state.", "The magnetic order is undecided, since the lowest states are too close to rank with confidence."]}, "run_times": {"this_property": ["r²SCAN single point with electric field gradients (5 atoms, 5,070 k-points, spin-polarised): 2.8 min on 4 vCPUs (Intel Xeon).", "r²SCAN single point with electric field gradients on a coarser k-mesh as a check (5 atoms, 2,352 k-points, spin-polarised): 42 s on 4 vCPUs (Intel Xeon).", "r²SCAN single point (5 atoms, 1,152 k-points, spin-polarised): 55 s on 4 vCPUs (AMD EPYC).", "Together these used 18 vCPU-minutes."]}}